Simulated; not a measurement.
{"formula": "Ca4IrSn", "space_group": "C2/c", "property": "relaxed structure and formation energy", "method": {"name": "r²SCAN", "program": "dft", "known_error": "On alloys and other crystals with few anions or none in our tests, it missed measured formation enthalpies by 0.05 eV per atom and volumes by 1.5% on average. Its competing phases and elements may have used any of our builds. Put on one zero, their energies agreed within 0.13 meV per atom in nine of ten, but about one magnetic run in fifty ended in another state."}, "notes": ["A learned potential took the relaxation's first steps, and DFT finished it. No distortion of lower symmetry was looked for, except any that an order of spins or orbitals brings, so the crystal may be unstable against one.", "The values with spin–orbit coupling rest on a further run, with no atom moved. All the others leave it out.", "The hull is built from a list of measured and predicted phases of these elements, in the same method. Most of those were relaxed by a learned potential and then loosely by DFT, which in a few left the potential's cell as it was.", "In our tests the cohesive energies of 22 transition metals missed by 0.4 eV per atom on average, and a compound carries its elements' errors in proportion.", "The states at the Fermi level are averaged over about 0.1 eV.", "A label such as Ca1 counts that element's sites, in the structure's order.", "The formation energy is relative to fcc Ca, fcc Ir and grey Sn.", "Our list of phases has no other structure of this formula, so none was compared.", "r²SCAN puts grey tin, the reference for Sn, about 0.1 eV per atom too far below white tin, the metal (against the real difference in Mehl et al., arXiv:2010.07168). So a metal's formation energy can be about 0.1 eV too high for each Sn atom, as our fit to measured intermetallics also finds, with a wide scatter. That changes its energy above the hull only where elemental Sn is a competing phase."], "structure": {"cell": {"a": 9.133, "b": 13.992, "c": 6.137, "beta": 114.57}, "sites": [["Ca", "8f", 0.1143, 0.1663, 0.0661], ["Ca", "8f", 0.2157, 0.4368, 0.3282], ["Ir", "4e", 0, 0.0021, 0.25], ["Sn", "4e", 0, 0.6361, 0.25]], "relaxed_in": "r²SCAN", "before_relaxation": {"source": "a calculated one from the Alexandria database", "space_group": "C2/c", "cell": {"a": 9.128, "b": 13.992, "c": 6.125, "beta": 113.45}, "sites": [["Ca", "8f", 0.1139, 0.1667, 0.0644], ["Ca", "8f", 0.2155, 0.4346, 0.3349], ["Ir", "4e", 0, 0.0016, 0.25], ["Sn", "4e", 0, 0.6349, 0.25]]}}, "values": {"formation_energy_eV_per_atom": -0.529, "energy_above_hull_meV_per_atom": 39, "cohesive_energy_eV_per_atom": 3.65, "band_gap_eV": 0.0, "states_at_fermi_level_per_eV_per_atom": 0.6, "unenhanced_sommerfeld_coefficient_mJ_per_K2_per_mol_of_atoms": 1.41, "density_g_per_cm3": 4.39, "volume_Å3_per_atom": 29.72, "magnetic_order": "none", "formation_energy_with_spin_orbit_eV_per_atom": -0.52, "band_gap_with_spin_orbit_eV": 0.0, "states_at_fermi_level_with_spin_orbit_per_eV_per_atom": 0.58, "dimensions_of_bonding": 3, "is_polar": false, "nearest_neighbours_Å": {"Ca–Ir": 2.93, "Ca–Sn": 3.25}, "neighbours": {"Ca1": "2 Ir at 2.94 and 2.95 Å (63° apart), 2 Sn at 3.25 and 3.29 Å and 7 Ca at 3.51 to 3.74 Å", "Ca2": "2 Ir at 2.93 and 2.97 Å (63° apart), 3 Sn (1 at 3.33, 1 at 3.42 and 1 at 3.98 Å) and 7 Ca at 3.51 to 3.68 Å", "Ir": "8 Ca at 2.93 to 2.97 Å and 2 Ir at 3.07 Å", "Sn": "10 Ca (8 at 3.25 to 3.42 and 2 at 3.98 Å)"}, "lowest_mixture_of_other_formulas": [{"formula": "Ca2Sn", "space_group": "Pnma", "share_of_atoms": 0.5, "formation_energy_eV_per_atom": -0.766, "structure_is_from": "the Materials Project"}, {"formula": "Ca5Ir2", "space_group": "C2/c", "share_of_atoms": 0.438, "formation_energy_eV_per_atom": -0.347, "structure_is_from": "Alexandria"}, {"formula": "CaIr2", "space_group": "P6_3/mmc", "share_of_atoms": 0.062, "formation_energy_eV_per_atom": -0.545, "structure_is_by_analogy": true}], "energy_above_that_mixture_meV_per_atom": 39}, "notes_on_the_results": {"notes": ["No lower state came from starting with parallel or opposed spins."]}, "run_times": {"relaxation_and_ground_state": ["The learned potential PET-MAD, first guess at the structure, which DFT may not use (12 atoms): 11 s on 4 vCPUs (AMD EPYC).", "r²SCAN single point, 2 runs (12 atoms): 20 s (96 k-points, light settings) and 31 s (24 k-points, spin-polarised) on 4 vCPUs (AMD EPYC).", "r²SCAN single point, 9 runs (12 atoms): from 12 s to 63 s (both of those: 96 k-points, spin-polarised, light settings) on 16 vCPUs (AMD EPYC), summing to 4.2 min.", "r²SCAN relaxation (12 atoms, 120 k-points, 5 steps): 17 s on 16 vCPUs (AMD EPYC).", "r²SCAN single point with band energies (12 atoms, 144 k-points, bands at 188 k-points): 24 s on 16 vCPUs (AMD EPYC).", "r²SCAN single point with density of states (12 atoms, 75 k-points, 600-point k-mesh for the density of states): 22 s on 16 vCPUs (AMD EPYC).", "r²SCAN+SOC single point with density of states (12 atoms, 75 k-points, 600-point k-mesh for the density of states): 54 s on 16 vCPUs (AMD EPYC).", "Together these used 1.7 vCPU-hours."]}}